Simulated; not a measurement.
{"formula": "Rb2UO4", "space_group": "I4/mmm", "property": "phonon spectrum", "method": {"name": "harmonic phonons by finite displacements in r²SCAN", "program": "The DFT code for the forces and phonopy 4.13 for the interpolation, with our own scripts for the force constants and sums", "known_error": "In our tests of r²SCAN on insulators without moments, the highest optical frequency at Γ, without any longitudinal shift, was typically 1.3% from the measured one (91 crystals) and the entropy at 298 K 1.2% (62), with nine in ten within about 6 and 4%, but one soft polar mode was 30% too low."}, "notes": ["The force constants are from frozen waves at 10 distinct wavevectors, on a superlattice that is at least 12 Å across.", "The LO–TO splitting is from Born charges and ε∞ found by perturbation theory with r²SCAN.", "The optical frequencies at Γ are without the shift of the longitudinal modes.", "The sums over the modes are given whether or not the crystal survives to each temperature, and leave out anharmonicity and thermal expansion.", "An instability between the calculated wavevectors could be missed, as could a weak one to a uniform strain.", "The Debye temperature is that of a Debye spectrum with the same mean frequency, and can lie far from the usual one, which rests on the sound waves.", "The dispersion's lines are in the reciprocal axes of the conventional cell, and run from Γ up to the wave that doubles the primitive cell. A point with * is interpolated, which is least sure for the lowest branches, and can make a real mode imaginary. At ζ = 0 the longitudinal modes have their shift for that direction.", "Wavevectors q are in the reciprocal axes of the conventional cell.", "The vibrations are calculated without spin–orbit coupling, which can shift them with such heavy atoms.", "The remaining notes are on the crystal's structure and ground state.", "Where empty 5f levels set the gap, that in r²SCAN can be far narrower than a hybrid functional's, and we haven't tested it against measurement.", "With spin–orbit coupling a gap in r²SCAN is usually too narrow, so it needn't be nearer the real one than the gap without."], "caution": "The crystal's structure or ground state is in some doubt; see the notes after the results.", "values": {"has_imaginary_modes": false, "highest_frequency_cm-1": 780, "optical_frequencies_at_gamma_cm-1": [78, 78, 90, 90, 108, 109, 209, 209, 220, 220, 251, 251, 253, 304, 424, 424, 657, 674], "highest_longitudinal_frequency_at_gamma_cm-1": 766, "frequencies_at_zone_boundary_cm-1": {"q = (0, 0, 1)": [23, 23, 64, 71, 71, 93, 93, 109, 111, 211, 211, 218, 218, 252, 252, 253, 301, 424, 424, 691, 752], "q = (1/2, 0, 1/2)": [68, 73, 74, 76, 80, 86, 99, 105, 113, 162, 220, 221, 226, 249, 273, 323, 339, 426, 481, 664, 744], "q = (1/2, 1/2, 0)": [74, 80, 88, 89, 90, 92, 96, 97, 106, 122, 169, 171, 222, 279, 283, 319, 320, 320, 494, 658, 780]}, "dispersion_cm-1": {"(ζ, 0, 0)": {"ζ = 0": [0, 0, 0, 78, 78, 90, 96, 108, 109, 209, 210, 220, 220, 251, 253, 288, 304, 424, 644, 657, 674], "ζ = 1/4*": [34, 45, 73, 77, 80, 86, 94, 110, 136, 162, 214, 218, 221, 250, 272, 302, 323, 422, 559, 653, 725], "ζ = 1/2": [67, 74, 74, 76, 82, 86, 98, 106, 114, 162, 220, 220, 226, 249, 273, 322, 340, 426, 481, 663, 744], "ζ = 3/4*": [50, 52, 70, 71, 88, 93, 100, 102, 128, 163, 215, 218, 219, 251, 271, 294, 323, 423, 455, 708, 729], "ζ = 1": [23, 23, 64, 71, 71, 93, 93, 109, 111, 211, 211, 218, 218, 252, 252, 253, 301, 424, 424, 691, 752]}, "(ζ, ζ, 0)": {"ζ = 0": [0, 0, 0, 78, 78, 90, 96, 108, 109, 209, 210, 220, 220, 251, 253, 288, 304, 424, 644, 657, 674], "ζ = 1/8*": [21, 40, 58, 77, 81, 90, 100, 109, 118, 192, 200, 206, 224, 253, 276, 295, 312, 406, 593, 654, 716], "ζ = 1/4": [46, 61, 77, 81, 86, 96, 107, 122, 140, 152, 175, 176, 251, 259, 300, 309, 321, 352, 540, 652, 749], "ζ = 3/8*": [70, 71, 79, 84, 90, 99, 100, 117, 118, 143, 163, 164, 258, 274, 285, 315, 318, 321, 505, 655, 771], "ζ = 1/2": [74, 80, 88, 89, 90, 92, 96, 97, 106, 122, 169, 171, 222, 279, 283, 319, 320, 320, 494, 658, 780]}, "(0, 0, ζ)": {"ζ = 0": [0, 0, 0, 78, 78, 90, 90, 109, 133, 209, 209, 220, 220, 251, 251, 253, 306, 424, 424, 674, 766], "ζ = 1/4*": [8, 8, 22, 77, 77, 91, 91, 108, 131, 209, 209, 220, 220, 251, 251, 253, 305, 424, 424, 676, 764], "ζ = 1/2": [16, 16, 42, 74, 74, 92, 92, 108, 125, 210, 210, 219, 219, 251, 251, 253, 304, 424, 424, 682, 760], "ζ = 3/4*": [21, 21, 58, 72, 72, 93, 93, 107, 117, 210, 210, 218, 218, 252, 252, 253, 302, 424, 424, 688, 755], "ζ = 1": [23, 23, 64, 71, 71, 93, 93, 109, 111, 211, 211, 218, 218, 252, 252, 253, 301, 424, 424, 691, 752]}}, "density_of_states": {"bin_width_cm-1": 40, "percent_of_modes": [1, 16, 22, 7, 6, 6, 9, 9, 5, 1, 2, 1, 3, 1, 0, 0, 3, 1, 3, 1]}, "mean_frequency_cm-1": 240, "mean_frequency_by_element_cm-1": {"Rb": 86, "U": 165, "O": 336}, "debye_temperature_of_the_mean_frequency_K": 460, "widest_gap_cm-1": 8, "branch_groups": [{"branches": 19, "range_cm-1": [0, 644], "kinetic_energy_percent": {"O": 53, "Rb": 32, "U": 15}}, {"branches": 2, "range_cm-1": [652, 780], "kinetic_energy_percent": {"O": 93}}], "zero_point_energy_meV_per_atom": 44.6, "vibrational_free_energy_meV_per_atom": {"50 K": 44, "100 K": 40, "200 K": 22, "298 K": -5, "600 K": -128, "1000 K": -349}, "vibrational_entropy_J_per_K_mol_atoms": {"50 K": 3.9, "100 K": 11.1, "200 K": 22.5, "298 K": 30.6, "600 K": 46.7, "1000 K": 59.1}, "isochoric_heat_capacity_J_per_K_mol_atoms": {"50 K": 7.2, "100 K": 13.4, "200 K": 19.2, "298 K": 21.6, "600 K": 23.9, "1000 K": 24.6}, "isochoric_specific_heat_at_298_K_J_per_g_K": 0.319, "mean_on_site_force_constant_N_per_m": {"Rb": 40, "U": 648, "O": 141}, "rms_displacement_along_one_axis_at_298_K_Å": {"Rb": 0.121, "U": 0.071, "O": 0.118}, "rms_displacement_along_one_axis_at_0_K_Å": {"Rb": 0.05, "U": 0.027, "O": 0.067}, "rms_displacement_by_axis_at_298_K_Å": {"Rb": {"c": 0.113, "perpendicular to c": 0.125}, "U": {"c": 0.085, "perpendicular to c": 0.063}, "O": {"c": 0.119, "perpendicular to c": 0.118}}}, "structure": {"cell": {"a": 4.363, "c": 13.939}, "sites": [["Rb", "4e", 0, 0, 0.3468], ["U", "2a", 0, 0, 0], ["O", "4c", 0, 0.5, 0], ["O", "4e", 0, 0, 0.1384]], "relaxed_in": "r²SCAN", "starting_structure": "a calculated one from the Materials Project"}, "ground_state": {"method": "r²SCAN", "program": "dft", "energy_above_hull_meV_per_atom": 0, "magnetic_order": "none"}, "notes_on_the_results": {"notes": ["The zone's boundary is listed only where a wave doubles the cell. The softest mode there has 56% of its kinetic energy on U, 30% on Rb and 15% on O, and moves the atoms mostly perpendicular to c.", "The remaining notes are on the crystal's structure and ground state.", "Learned potentials relaxed some other structures of this formula and put them higher, and DFT didn't calculate them, so one may still be lower."]}, "run_times": {"this_property": ["r²SCAN single point, 9 runs (7 atoms, 256 k-points): 18 to 74 s each on 4 vCPUs (AMD EPYC), summing to 8.8 min.", "r²SCAN single point, 40 runs: from 28 s (14 atoms, 128 k-points) to 94 s (28 atoms, 64 k-points) on 16 vCPUs, summing to 39 min.", "r²SCAN DFPT permittivity and Born charges with their ground state (7 atoms, 147 k-points, 256-point k-mesh for the field's response in a reduced basis, 448-point k-mesh for the sum of the electric susceptibility): 3.2 min on 4 vCPUs (AMD EPYC).", "phonopy, phonon spectrum and thermal properties from given force constants (7 atoms): 2 s on 4 vCPUs (Intel Xeon).", "phonopy, phonon density of states from given force constants (7 atoms): 2 s on 4 vCPUs (Intel Xeon).", "phonopy, phonon dispersion from given force constants (7 atoms): 1 s on 4 vCPUs (Intel Xeon).", "Together these used 11 vCPU-hours."]}}